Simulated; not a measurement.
{"formula": "RbTlGa2Br8", "space_group": "R-3", "property": "spin–orbit splittings at the band edges", "method": {"name": "r²SCAN with spin–orbit coupling", "program": "dft", "known_error": "In our tests on 11 semiconductors with no atom heavier than tellurium, r²SCAN's split-off energies were typically 5% under the measured ones (in Carrier and Wei, arXiv:cond-mat/0403409), while its gaps are usually too narrow, and its spin splittings have had only one test against measurement (Sakano et al., arXiv:1205.3005)."}, "notes": ["The bands, and so the gap, were made self-consistent with spin–orbit coupling, with no atom moved.", "The crystal has an inversion, which with time reversal keeps every level twofold, so no band's spins are split.", "Coordinates of k are in the reciprocal axes of the conventional cell.", "The remaining notes are on the crystal's structure and ground state.", "Without spin–orbit coupling, the gap in r²SCAN+rVV10 of a halide of Tl or Pb is typically about 10% too narrow.", "With spin–orbit coupling a gap in r²SCAN+rVV10 is usually too narrow, so it needn't be nearer the real one than the gap without."], "structure": {"cell": {"a": 7.022, "c": 28.745}, "sites": [["Rb", "3a", 0, 0, 0], ["Tl", "3b", 0, 0, 0.5], ["Ga", "6c", 0, 0, 0.2583], ["Br", "6c", 0, 0, 0.3392], ["Br", "18f", 0.0082, 0.3991, 0.5642]], "relaxed_in": "r²SCAN+rVV10", "starting_structure": "a calculated one from the Alexandria database"}, "values": {"r²SCAN_gap_without_the_coupling_eV": 3.77, "r²SCAN_gap_with_the_coupling_eV": 3.66, "valence_top_at": "near k = (0.24, −0.1, 0.13)", "conduction_bottom_at": "zone-boundary point k = (0, 0, 1.5)", "valence_spin_splitting_meV": 0, "valence_spin_splitting_coefficient_α_eV_Å": 0, "conduction_spin_splitting_meV": 0, "conduction_spin_splitting_coefficient_α_eV_Å": 0}, "ground_state": {"method": "r²SCAN+rVV10", "program": "dft", "energy_above_hull_meV_per_atom": 13, "magnetic_order": "none"}, "notes_on_the_results": {"notes": ["Without the coupling, neither edge is a threefold level that lies clear of the other bands, so no split-off energy is given."]}, "run_times": {"this_property": ["r²SCAN single point, 2 runs (12 atoms): 12 s (25 k-points) and 29 s (108 k-points) on 4 vCPUs (Intel Xeon).", "r²SCAN single point with band energies (12 atoms, 25 k-points, bands at 52 k-points): 8 s on 16 vCPUs (Intel Xeon).", "r²SCAN single point with band energies, 2 runs (12 atoms, 25 k-points): 16 s (bands at 15 k-points) and 21 s (bands at 18 k-points) on 4 vCPUs (Intel Xeon).", "r²SCAN+SOC single point with band energies (12 atoms, 25 k-points, with a search for the band edges over many further k-points): 22 s on 16 vCPUs (Intel Xeon).", "Together these used 13 vCPU-minutes."]}}